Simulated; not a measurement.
{"series": "dissociative adsorption, as the face changes (reaction: GeH₄(g) → GeH₃* + H*; crystal: Si; cover of the other sites: H)", "what_changes": "the face", "about": "These values are gathered from the members' own records, and the series may have further members that aren't given here. A pair of members is compared in the methods that have both. The methods disagree on it if two put it in opposite orders, each by more than any stated margin, and it's otherwise too close to tell if one is within that margin. Signs are counted likewise. A percentage is null where the mean size is within the margin. Agreement between methods doesn't show that they're right.", "quantities": [{"quantity": "the barrier from the lowest earlier minimum on the surface to the saddle, in eV", "methods_and_checks": [{"for": ["(001)-2×1 with rebonded SB steps, at two neighbouring rebonded atoms at a step's foot (bare Si and bare Si)", "(001)-2×1 with unrebonded SB steps, at two neighbouring atoms of a step's edge (bare Si and bare Si)", "(111), at two neighbouring top atoms (bare Si and bare Si)"], "about": "Plane-wave PAW DFT on slabs in the DFT code, with no zero-point terms. A learned potential proposed the structures, r²SCAN+rVV10 converged them, and any other method is a single point on those. This sort of step missed our check against measurements. Against 3 measured activation energies of hydrides' and HCl's sticking on Si(001) and Ge(001), with zero-point terms added and the lowest of our mechanisms for each, r²SCAN+rVV10 was off by 0.33 eV on average (98% of their mean size), and too low in each. On the same structures the error was 0.26 eV (77%) in HSE06-D3(BJ), 0.21 eV (62%) in rev-vdW-DF2, 0.19 eV (57%) in RPBE. An apparent activation energy of sticking is only a rough measure of the saddle's energy from the gas. RPBE has no dispersion term, so can put a state that dispersion binds, as it does a large adsorbed molecule, far too high. The methods' agreement is therefore also counted without it."}, {"for": ["(001)-2×1, at the two atoms of one dimer (bare Si and bare Si)", "(110), at two bonded surface atoms (bare Si and bare Si)"], "about": "Plane-wave PAW DFT on slabs in the DFT code, with no zero-point terms. A learned potential proposed the structures, r²SCAN+rVV10 converged them, and any other method is a single point on those. This sort of step missed our check against measurements. Against 3 measured activation energies of hydrides' and HCl's sticking on Si(001) and Ge(001), with zero-point terms added and the lowest of our mechanisms for each, r²SCAN+rVV10 was off by 0.33 eV on average (98% of their mean size), and too low in each. On the same structures the error was 0.26 eV (77%) in HSE06-D3(BJ), 0.21 eV (62%) in rev-vdW-DF2, 0.19 eV (57%) in RPBE. An apparent activation energy of sticking is only a rough measure of the saddle's energy from the gas. RPBE has no dispersion term, so can put a state that dispersion binds, as it does a large adsorbed molecule, far too high. The methods' agreement is therefore also counted without it. A value “on a cluster” is a hybrid's on the slab, corrected to the named method on a cluster that is cut from it, and so isn't independent of that hybrid's."}], "members": [{"member": "(001)-2×1 with rebonded SB steps, at two neighbouring rebonded atoms at a step's foot (bare Si and bare Si)", "note": "Its own record lists a doubt.", "r²SCAN+rVV10": 0.15, "HSE06-D3(BJ)": 0.09, "rev-vdW-DF2": 0.09, "RPBE": 0.11}, {"member": "(001)-2×1 with unrebonded SB steps, at two neighbouring atoms of a step's edge (bare Si and bare Si)", "note": "Its own record lists a doubt.", "r²SCAN+rVV10": 0.13, "HSE06-D3(BJ)": 0.12, "rev-vdW-DF2": 0.04, "RPBE": 0.15}, {"member": "(001)-2×1, at the two atoms of one dimer (bare Si and bare Si)", "r²SCAN+rVV10": 0.31, "CCSD(T) on a cluster": 0.42, "HSE06-D3(BJ)": 0.3, "rev-vdW-DF2": 0.35, "RPBE": 0.35, "ωB97M-V on a cluster": 0.41}, {"member": "(110), at two bonded surface atoms (bare Si and bare Si)", "r²SCAN+rVV10": 0.44, "CCSD(T) on a cluster": 0.55, "HSE06-D3(BJ)": 0.44, "rev-vdW-DF2": 0.47, "RPBE": 0.41, "ωB97M-V on a cluster": 0.55}, {"member": "(111), at two neighbouring top atoms (bare Si and bare Si)", "r²SCAN+rVV10": 0.13, "HSE06-D3(BJ)": 0.17, "rev-vdW-DF2": 0.1, "RPBE": 0.12}], "agreement": {"margin": 0.03, "all methods but RPBE and CCSD(T) on a cluster and ωB97M-V on a cluster": {"on_each_member's_sign": {"agree": 5, "disagree": 0}, "on_each_pair's_order": {"agree": 7, "disagree": 0, "too_close_to_tell": 3}}, "all methods": {"on_each_member's_sign": {"agree": 5, "disagree": 0}, "on_each_pair's_order": {"agree": 7, "disagree": 1, "too_close_to_tell": 2}}, "HSE06-D3(BJ) against r²SCAN+rVV10": {"on_each_member's_sign": {"agree": 5, "disagree": 0}, "on_each_pair's_order": {"agree": 7, "disagree": 0, "too_close_to_tell": 3}, "mean_difference": -0.008, "mean_absolute_difference_as_percent_of_the_mean_size": 10.3, "mean_absolute_difference_in_changes_between_members_as_percent_of_their_mean_size": 26.2}, "rev-vdW-DF2 against r²SCAN+rVV10": {"on_each_member's_sign": {"agree": 5, "disagree": 0}, "on_each_pair's_order": {"agree": 7, "disagree": 0, "too_close_to_tell": 3}, "mean_difference": -0.022, "mean_absolute_difference_as_percent_of_the_mean_size": 21.6, "mean_absolute_difference_in_changes_between_members_as_percent_of_their_mean_size": 43.7}, "RPBE against r²SCAN+rVV10": {"on_each_member's_sign": {"agree": 5, "disagree": 0}, "on_each_pair's_order": {"agree": 7, "disagree": 0, "too_close_to_tell": 3}, "mean_difference": -0.004, "mean_absolute_difference_as_percent_of_the_mean_size": 12.1, "mean_absolute_difference_in_changes_between_members_as_percent_of_their_mean_size": 26.2}, "CCSD(T) on a cluster against r²SCAN+rVV10": {"on_each_member's_sign": {"agree": 2, "disagree": 0}, "on_each_pair's_order": {"agree": 1, "disagree": 0}, "mean_difference": 0.11, "mean_absolute_difference_as_percent_of_the_mean_size": 29.3, "mean_absolute_difference_in_changes_between_members_as_percent_of_their_mean_size": 0.0}, "ωB97M-V on a cluster against r²SCAN+rVV10": {"on_each_member's_sign": {"agree": 2, "disagree": 0}, "on_each_pair's_order": {"agree": 1, "disagree": 0}, "mean_difference": 0.105, "mean_absolute_difference_as_percent_of_the_mean_size": 28.0, "mean_absolute_difference_in_changes_between_members_as_percent_of_their_mean_size": 7.7}}}, {"quantity": "the largest rise on the whole way from the reactants to the products, any desorption included, in eV", "methods_and_checks": [{"for": ["(001)-2×1 with rebonded SB steps, at two neighbouring rebonded atoms at a step's foot (bare Si and bare Si)", "(001)-2×1 with unrebonded SB steps, at two neighbouring atoms of a step's edge (bare Si and bare Si)", "(111), at two neighbouring top atoms (bare Si and bare Si)"], "about": "Plane-wave PAW DFT on slabs in the DFT code, with no zero-point terms. A learned potential proposed the structures, r²SCAN+rVV10 converged them, and any other method is a single point on those. This sort of step missed our check against measurements. Against 3 measured activation energies of hydrides' and HCl's sticking on Si(001) and Ge(001), with zero-point terms added and the lowest of our mechanisms for each, r²SCAN+rVV10 was off by 0.33 eV on average (98% of their mean size), and too low in each. On the same structures the error was 0.26 eV (77%) in HSE06-D3(BJ), 0.21 eV (62%) in rev-vdW-DF2, 0.19 eV (57%) in RPBE. An apparent activation energy of sticking is only a rough measure of the saddle's energy from the gas. RPBE has no dispersion term, so can put a state that dispersion binds, as it does a large adsorbed molecule, far too high. The methods' agreement is therefore also counted without it."}, {"for": ["(001)-2×1, at the two atoms of one dimer (bare Si and bare Si)", "(110), at two bonded surface atoms (bare Si and bare Si)"], "about": "Plane-wave PAW DFT on slabs in the DFT code, with no zero-point terms. A learned potential proposed the structures, r²SCAN+rVV10 converged them, and any other method is a single point on those. This sort of step missed our check against measurements. Against 3 measured activation energies of hydrides' and HCl's sticking on Si(001) and Ge(001), with zero-point terms added and the lowest of our mechanisms for each, r²SCAN+rVV10 was off by 0.33 eV on average (98% of their mean size), and too low in each. On the same structures the error was 0.26 eV (77%) in HSE06-D3(BJ), 0.21 eV (62%) in rev-vdW-DF2, 0.19 eV (57%) in RPBE. An apparent activation energy of sticking is only a rough measure of the saddle's energy from the gas. RPBE has no dispersion term, so can put a state that dispersion binds, as it does a large adsorbed molecule, far too high. The methods' agreement is therefore also counted without it. A value “on a cluster” is a hybrid's on the slab, corrected to the named method on a cluster that is cut from it, and so isn't independent of that hybrid's."}], "members": [{"member": "(001)-2×1 with rebonded SB steps, at two neighbouring rebonded atoms at a step's foot (bare Si and bare Si)", "note": "Its own record lists a doubt.", "r²SCAN+rVV10": 0.15, "HSE06-D3(BJ)": 0.09, "rev-vdW-DF2": 0.09, "RPBE": 0.17}, {"member": "(001)-2×1 with unrebonded SB steps, at two neighbouring atoms of a step's edge (bare Si and bare Si)", "note": "Its own record lists a doubt.", "r²SCAN+rVV10": 0.13, "HSE06-D3(BJ)": 0.12, "rev-vdW-DF2": 0.04, "RPBE": 0.34}, {"member": "(001)-2×1, at the two atoms of one dimer (bare Si and bare Si)", "r²SCAN+rVV10": 0.31, "CCSD(T) on a cluster": 0.42, "HSE06-D3(BJ)": 0.3, "rev-vdW-DF2": 0.35, "RPBE": 0.38, "ωB97M-V on a cluster": 0.41}, {"member": "(110), at two bonded surface atoms (bare Si and bare Si)", "r²SCAN+rVV10": 0.44, "CCSD(T) on a cluster": 0.55, "HSE06-D3(BJ)": 0.44, "rev-vdW-DF2": 0.47, "RPBE": 0.52, "ωB97M-V on a cluster": 0.55}, {"member": "(111), at two neighbouring top atoms (bare Si and bare Si)", "r²SCAN+rVV10": 0.13, "HSE06-D3(BJ)": 0.17, "rev-vdW-DF2": 0.1, "RPBE": 0.12}], "agreement": {"margin": 0.03, "all methods but RPBE and CCSD(T) on a cluster and ωB97M-V on a cluster": {"on_each_member's_sign": {"agree": 5, "disagree": 0}, "on_each_pair's_order": {"agree": 7, "disagree": 0, "too_close_to_tell": 3}}, "all methods": {"on_each_member's_sign": {"agree": 5, "disagree": 0}, "on_each_pair's_order": {"agree": 7, "disagree": 3}}, "HSE06-D3(BJ) against r²SCAN+rVV10": {"on_each_member's_sign": {"agree": 5, "disagree": 0}, "on_each_pair's_order": {"agree": 7, "disagree": 0, "too_close_to_tell": 3}, "mean_difference": -0.008, "mean_absolute_difference_as_percent_of_the_mean_size": 10.3, "mean_absolute_difference_in_changes_between_members_as_percent_of_their_mean_size": 26.2}, "rev-vdW-DF2 against r²SCAN+rVV10": {"on_each_member's_sign": {"agree": 5, "disagree": 0}, "on_each_pair's_order": {"agree": 7, "disagree": 0, "too_close_to_tell": 3}, "mean_difference": -0.022, "mean_absolute_difference_as_percent_of_the_mean_size": 21.6, "mean_absolute_difference_in_changes_between_members_as_percent_of_their_mean_size": 43.7}, "RPBE against r²SCAN+rVV10": {"on_each_member's_sign": {"agree": 5, "disagree": 0}, "on_each_pair's_order": {"agree": 7, "disagree": 0, "too_close_to_tell": 3}, "mean_difference": 0.074, "mean_absolute_difference_as_percent_of_the_mean_size": 33.6, "mean_absolute_difference_in_changes_between_members_as_percent_of_their_mean_size": 62.5}, "CCSD(T) on a cluster against r²SCAN+rVV10": {"on_each_member's_sign": {"agree": 2, "disagree": 0}, "on_each_pair's_order": {"agree": 1, "disagree": 0}, "mean_difference": 0.11, "mean_absolute_difference_as_percent_of_the_mean_size": 29.3, "mean_absolute_difference_in_changes_between_members_as_percent_of_their_mean_size": 0.0}, "ωB97M-V on a cluster against r²SCAN+rVV10": {"on_each_member's_sign": {"agree": 2, "disagree": 0}, "on_each_pair's_order": {"agree": 1, "disagree": 0}, "mean_difference": 0.105, "mean_absolute_difference_as_percent_of_the_mean_size": 28.0, "mean_absolute_difference_in_changes_between_members_as_percent_of_their_mean_size": 7.7}}}, {"quantity": "the saddle's energy from the gas, in eV", "methods_and_checks": [{"for": ["(001)-2×1 with rebonded SB steps, at two neighbouring rebonded atoms at a step's foot (bare Si and bare Si)", "(001)-2×1 with unrebonded SB steps, at two neighbouring atoms of a step's edge (bare Si and bare Si)", "(111), at two neighbouring top atoms (bare Si and bare Si)"], "about": "Plane-wave PAW DFT on slabs in the DFT code, with no zero-point terms. A learned potential proposed the structures, r²SCAN+rVV10 converged them, and any other method is a single point on those. This sort of step missed our check against measurements. Against 3 measured activation energies of hydrides' and HCl's sticking on Si(001) and Ge(001), with zero-point terms added and the lowest of our mechanisms for each, r²SCAN+rVV10 was off by 0.33 eV on average (98% of their mean size), and too low in each. On the same structures the error was 0.26 eV (77%) in HSE06-D3(BJ), 0.21 eV (62%) in rev-vdW-DF2, 0.19 eV (57%) in RPBE. An apparent activation energy of sticking is only a rough measure of the saddle's energy from the gas. RPBE has no dispersion term, so can put a state that dispersion binds, as it does a large adsorbed molecule, far too high. The methods' agreement is therefore also counted without it."}, {"for": ["(001)-2×1, at the two atoms of one dimer (bare Si and bare Si)", "(110), at two bonded surface atoms (bare Si and bare Si)"], "about": "Plane-wave PAW DFT on slabs in the DFT code, with no zero-point terms. A learned potential proposed the structures, r²SCAN+rVV10 converged them, and any other method is a single point on those. This sort of step missed our check against measurements. Against 3 measured activation energies of hydrides' and HCl's sticking on Si(001) and Ge(001), with zero-point terms added and the lowest of our mechanisms for each, r²SCAN+rVV10 was off by 0.33 eV on average (98% of their mean size), and too low in each. On the same structures the error was 0.26 eV (77%) in HSE06-D3(BJ), 0.21 eV (62%) in rev-vdW-DF2, 0.19 eV (57%) in RPBE. An apparent activation energy of sticking is only a rough measure of the saddle's energy from the gas. RPBE has no dispersion term, so can put a state that dispersion binds, as it does a large adsorbed molecule, far too high. The methods' agreement is therefore also counted without it. A value “on a cluster” is a hybrid's on the slab, corrected to the named method on a cluster that is cut from it, and so isn't independent of that hybrid's."}], "members": [{"member": "(001)-2×1 with rebonded SB steps, at two neighbouring rebonded atoms at a step's foot (bare Si and bare Si)", "note": "Its own record lists a doubt.", "r²SCAN+rVV10": -0.07, "HSE06-D3(BJ)": -0.24, "rev-vdW-DF2": -0.28, "RPBE": 0.17}, {"member": "(001)-2×1 with unrebonded SB steps, at two neighbouring atoms of a step's edge (bare Si and bare Si)", "note": "Its own record lists a doubt.", "r²SCAN+rVV10": -0.09, "HSE06-D3(BJ)": -0.22, "rev-vdW-DF2": -0.29, "RPBE": 0.34}, {"member": "(001)-2×1, at the two atoms of one dimer (bare Si and bare Si)", "r²SCAN+rVV10": -0.02, "CCSD(T) on a cluster": 0.15, "HSE06-D3(BJ)": -0.14, "rev-vdW-DF2": 0.03, "RPBE": 0.38, "ωB97M-V on a cluster": 0.03}, {"member": "(110), at two bonded surface atoms (bare Si and bare Si)", "r²SCAN+rVV10": 0.05, "CCSD(T) on a cluster": 0.21, "HSE06-D3(BJ)": -0.04, "rev-vdW-DF2": 0.11, "RPBE": 0.52, "ωB97M-V on a cluster": 0.13}, {"member": "(111), at two neighbouring top atoms (bare Si and bare Si)", "r²SCAN+rVV10": -0.07, "HSE06-D3(BJ)": -0.15, "rev-vdW-DF2": -0.31, "RPBE": 0.14}], "agreement": {"margin": 0.03, "all methods but RPBE and CCSD(T) on a cluster and ωB97M-V on a cluster": {"on_each_member's_sign": {"agree": 3, "disagree": 1, "too_close_to_tell": 1}, "on_each_pair's_order": {"agree": 6, "disagree": 0, "too_close_to_tell": 4}}, "all methods": {"on_each_member's_sign": {"agree": 0, "disagree": 5}, "on_each_pair's_order": {"agree": 6, "disagree": 1, "too_close_to_tell": 3}}, "HSE06-D3(BJ) against r²SCAN+rVV10": {"on_each_member's_sign": {"agree": 3, "disagree": 1, "too_close_to_tell": 1}, "on_each_pair's_order": {"agree": 6, "disagree": 0, "too_close_to_tell": 4}, "mean_difference": -0.118, "mean_absolute_difference_as_percent_of_the_mean_size": 196.7, "mean_absolute_difference_in_changes_between_members_as_percent_of_their_mean_size": 66.7}, "rev-vdW-DF2 against r²SCAN+rVV10": {"on_each_member's_sign": {"agree": 4, "disagree": 0, "too_close_to_tell": 1}, "on_each_pair's_order": {"agree": 7, "disagree": 0, "too_close_to_tell": 3}, "mean_difference": -0.108, "mean_absolute_difference_as_percent_of_the_mean_size": 253.3, "mean_absolute_difference_in_changes_between_members_as_percent_of_their_mean_size": 260.6}, "RPBE against r²SCAN+rVV10": {"on_each_member's_sign": {"agree": 1, "disagree": 3, "too_close_to_tell": 1}, "on_each_pair's_order": {"agree": 7, "disagree": 0, "too_close_to_tell": 3}, "mean_difference": 0.35, "mean_absolute_difference_as_percent_of_the_mean_size": 583.3, "mean_absolute_difference_in_changes_between_members_as_percent_of_their_mean_size": 215.2}, "CCSD(T) on a cluster against r²SCAN+rVV10": {"on_each_member's_sign": {"agree": 1, "disagree": 0, "too_close_to_tell": 1}, "on_each_pair's_order": {"agree": 1, "disagree": 0}, "mean_difference": 0.165, "mean_absolute_difference_as_percent_of_the_mean_size": 471.4, "mean_absolute_difference_in_changes_between_members_as_percent_of_their_mean_size": 14.3}, "ωB97M-V on a cluster against r²SCAN+rVV10": {"on_each_member's_sign": {"agree": 1, "disagree": 0, "too_close_to_tell": 1}, "on_each_pair's_order": {"agree": 1, "disagree": 0}, "mean_difference": 0.065, "mean_absolute_difference_as_percent_of_the_mean_size": 185.7, "mean_absolute_difference_in_changes_between_members_as_percent_of_their_mean_size": 42.9}}}, {"quantity": "the adsorption energy, in eV", "methods_and_checks": [{"for": ["(001)-2×1 with rebonded SB steps, at two neighbouring rebonded atoms at a step's foot (bare Si and bare Si)", "(001)-2×1 with unrebonded SB steps, at two neighbouring atoms of a step's edge (bare Si and bare Si)", "(111), at two neighbouring top atoms (bare Si and bare Si)"], "about": "Plane-wave PAW DFT on slabs in the DFT code, with no zero-point terms. A learned potential proposed the structures, r²SCAN+rVV10 converged them, and any other method is a single point on those. This sort of step missed our check against measurements. Against 3 measured activation energies of hydrides' and HCl's sticking on Si(001) and Ge(001), with zero-point terms added and the lowest of our mechanisms for each, r²SCAN+rVV10 was off by 0.33 eV on average (98% of their mean size), and too low in each. On the same structures the error was 0.26 eV (77%) in HSE06-D3(BJ), 0.21 eV (62%) in rev-vdW-DF2, 0.19 eV (57%) in RPBE. An apparent activation energy of sticking is only a rough measure of the saddle's energy from the gas. RPBE has no dispersion term, so can put a state that dispersion binds, as it does a large adsorbed molecule, far too high. The methods' agreement is therefore also counted without it."}, {"for": ["(001)-2×1, at the two atoms of one dimer (bare Si and bare Si)", "(110), at two bonded surface atoms (bare Si and bare Si)"], "about": "Plane-wave PAW DFT on slabs in the DFT code, with no zero-point terms. A learned potential proposed the structures, r²SCAN+rVV10 converged them, and any other method is a single point on those. This sort of step missed our check against measurements. Against 3 measured activation energies of hydrides' and HCl's sticking on Si(001) and Ge(001), with zero-point terms added and the lowest of our mechanisms for each, r²SCAN+rVV10 was off by 0.33 eV on average (98% of their mean size), and too low in each. On the same structures the error was 0.26 eV (77%) in HSE06-D3(BJ), 0.21 eV (62%) in rev-vdW-DF2, 0.19 eV (57%) in RPBE. An apparent activation energy of sticking is only a rough measure of the saddle's energy from the gas. RPBE has no dispersion term, so can put a state that dispersion binds, as it does a large adsorbed molecule, far too high. The methods' agreement is therefore also counted without it. A value “on a cluster” is a hybrid's on the slab, corrected to the named method on a cluster that is cut from it, and so isn't independent of that hybrid's."}], "members": [{"member": "(001)-2×1 with rebonded SB steps, at two neighbouring rebonded atoms at a step's foot (bare Si and bare Si)", "note": "Its own record lists a doubt.", "r²SCAN+rVV10": -0.22, "HSE06-D3(BJ)": -0.33, "rev-vdW-DF2": -0.24, "RPBE": 0.12}, {"member": "(001)-2×1 with unrebonded SB steps, at two neighbouring atoms of a step's edge (bare Si and bare Si)", "note": "Its own record lists a doubt.", "r²SCAN+rVV10": -0.22, "HSE06-D3(BJ)": -0.34, "rev-vdW-DF2": -0.21, "RPBE": 0.19}, {"member": "(001)-2×1, at the two atoms of one dimer (bare Si and bare Si)", "r²SCAN+rVV10": -0.33, "CCSD(T) on a cluster": -0.27, "HSE06-D3(BJ)": -0.43, "rev-vdW-DF2": -0.32, "RPBE": 0.03, "ωB97M-V on a cluster": -0.38}, {"member": "(110), at two bonded surface atoms (bare Si and bare Si)", "r²SCAN+rVV10": -0.39, "CCSD(T) on a cluster": -0.34, "HSE06-D3(BJ)": -0.49, "rev-vdW-DF2": -0.36, "RPBE": 0.11, "ωB97M-V on a cluster": -0.42}, {"member": "(111), at two neighbouring top atoms (bare Si and bare Si)", "r²SCAN+rVV10": -0.21, "HSE06-D3(BJ)": -0.33, "rev-vdW-DF2": -0.23, "RPBE": 0.11}], "agreement": {"margin": 0.03, "all methods but RPBE and CCSD(T) on a cluster and ωB97M-V on a cluster": {"on_each_member's_sign": {"agree": 5, "disagree": 0}, "on_each_pair's_order": {"agree": 7, "disagree": 0, "too_close_to_tell": 3}}, "all methods": {"on_each_member's_sign": {"agree": 0, "disagree": 4, "too_close_to_tell": 1}, "on_each_pair's_order": {"agree": 4, "disagree": 1, "too_close_to_tell": 5}}, "HSE06-D3(BJ) against r²SCAN+rVV10": {"on_each_member's_sign": {"agree": 5, "disagree": 0}, "on_each_pair's_order": {"agree": 7, "disagree": 0, "too_close_to_tell": 3}, "mean_difference": -0.11, "mean_absolute_difference_as_percent_of_the_mean_size": 40.1, "mean_absolute_difference_in_changes_between_members_as_percent_of_their_mean_size": 12.8}, "rev-vdW-DF2 against r²SCAN+rVV10": {"on_each_member's_sign": {"agree": 5, "disagree": 0}, "on_each_pair's_order": {"agree": 7, "disagree": 0, "too_close_to_tell": 3}, "mean_difference": 0.002, "mean_absolute_difference_as_percent_of_the_mean_size": 6.6, "mean_absolute_difference_in_changes_between_members_as_percent_of_their_mean_size": 27.7}, "RPBE against r²SCAN+rVV10": {"on_each_member's_sign": {"agree": 0, "disagree": 4, "too_close_to_tell": 1}, "on_each_pair's_order": {"agree": 4, "disagree": 1, "too_close_to_tell": 5}, "mean_difference": 0.386, "mean_absolute_difference_as_percent_of_the_mean_size": 140.9, "mean_absolute_difference_in_changes_between_members_as_percent_of_their_mean_size": 91.5}, "CCSD(T) on a cluster against r²SCAN+rVV10": {"on_each_member's_sign": {"agree": 2, "disagree": 0}, "on_each_pair's_order": {"agree": 1, "disagree": 0}, "mean_difference": 0.055, "mean_absolute_difference_as_percent_of_the_mean_size": 15.3, "mean_absolute_difference_in_changes_between_members_as_percent_of_their_mean_size": 16.7}, "ωB97M-V on a cluster against r²SCAN+rVV10": {"on_each_member's_sign": {"agree": 2, "disagree": 0}, "on_each_pair's_order": {"agree": 1, "disagree": 0}, "mean_difference": -0.04, "mean_absolute_difference_as_percent_of_the_mean_size": 11.1, "mean_absolute_difference_in_changes_between_members_as_percent_of_their_mean_size": 33.3}}}, {"quantity": "the reaction energy, in eV", "methods_and_checks": [{"for": ["(001)-2×1 with rebonded SB steps, at two neighbouring rebonded atoms at a step's foot (bare Si and bare Si)", "(001)-2×1 with unrebonded SB steps, at two neighbouring atoms of a step's edge (bare Si and bare Si)", "(111), at two neighbouring top atoms (bare Si and bare Si)"], "about": "Plane-wave PAW DFT on slabs in the DFT code, with no zero-point terms. A learned potential proposed the structures, r²SCAN+rVV10 converged them, and any other method is a single point on those. This sort of step missed our check against measurements. Against 3 measured activation energies of hydrides' and HCl's sticking on Si(001) and Ge(001), with zero-point terms added and the lowest of our mechanisms for each, r²SCAN+rVV10 was off by 0.33 eV on average (98% of their mean size), and too low in each. On the same structures the error was 0.26 eV (77%) in HSE06-D3(BJ), 0.21 eV (62%) in rev-vdW-DF2, 0.19 eV (57%) in RPBE. An apparent activation energy of sticking is only a rough measure of the saddle's energy from the gas. RPBE has no dispersion term, so can put a state that dispersion binds, as it does a large adsorbed molecule, far too high. The methods' agreement is therefore also counted without it."}, {"for": ["(001)-2×1, at the two atoms of one dimer (bare Si and bare Si)", "(110), at two bonded surface atoms (bare Si and bare Si)"], "about": "Plane-wave PAW DFT on slabs in the DFT code, with no zero-point terms. A learned potential proposed the structures, r²SCAN+rVV10 converged them, and any other method is a single point on those. This sort of step missed our check against measurements. Against 3 measured activation energies of hydrides' and HCl's sticking on Si(001) and Ge(001), with zero-point terms added and the lowest of our mechanisms for each, r²SCAN+rVV10 was off by 0.33 eV on average (98% of their mean size), and too low in each. On the same structures the error was 0.26 eV (77%) in HSE06-D3(BJ), 0.21 eV (62%) in rev-vdW-DF2, 0.19 eV (57%) in RPBE. An apparent activation energy of sticking is only a rough measure of the saddle's energy from the gas. RPBE has no dispersion term, so can put a state that dispersion binds, as it does a large adsorbed molecule, far too high. The methods' agreement is therefore also counted without it. A value “on a cluster” is a hybrid's on the slab, corrected to the named method on a cluster that is cut from it, and so isn't independent of that hybrid's."}], "members": [{"member": "(001)-2×1 with rebonded SB steps, at two neighbouring rebonded atoms at a step's foot (bare Si and bare Si)", "note": "Its own record lists a doubt.", "r²SCAN+rVV10": -2.62, "HSE06-D3(BJ)": -2.75, "rev-vdW-DF2": -2.6, "RPBE": -2.21}, {"member": "(001)-2×1 with unrebonded SB steps, at two neighbouring atoms of a step's edge (bare Si and bare Si)", "note": "Its own record lists a doubt.", "r²SCAN+rVV10": -2.43, "HSE06-D3(BJ)": -2.59, "rev-vdW-DF2": -2.41, "RPBE": -1.8}, {"member": "(001)-2×1, at the two atoms of one dimer (bare Si and bare Si)", "r²SCAN+rVV10": -2.51, "CCSD(T) on a cluster": -2.51, "HSE06-D3(BJ)": -2.59, "rev-vdW-DF2": -2.29, "RPBE": -1.92, "ωB97M-V on a cluster": -2.57}, {"member": "(110), at two bonded surface atoms (bare Si and bare Si)", "r²SCAN+rVV10": -2.5, "CCSD(T) on a cluster": -2.53, "HSE06-D3(BJ)": -2.58, "rev-vdW-DF2": -2.26, "RPBE": -1.79, "ωB97M-V on a cluster": -2.53}, {"member": "(111), at two neighbouring top atoms (bare Si and bare Si)", "r²SCAN+rVV10": -2.63, "HSE06-D3(BJ)": -2.77, "rev-vdW-DF2": -2.64, "RPBE": -2.17}], "agreement": {"margin": 0.03, "all methods but RPBE and CCSD(T) on a cluster and ωB97M-V on a cluster": {"on_each_member's_sign": {"agree": 5, "disagree": 0}, "on_each_pair's_order": {"agree": 6, "disagree": 2, "too_close_to_tell": 2}}, "all methods": {"on_each_member's_sign": {"agree": 5, "disagree": 0}, "on_each_pair's_order": {"agree": 6, "disagree": 3, "too_close_to_tell": 1}}, "HSE06-D3(BJ) against r²SCAN+rVV10": {"on_each_member's_sign": {"agree": 5, "disagree": 0}, "on_each_pair's_order": {"agree": 6, "disagree": 0, "too_close_to_tell": 4}, "mean_difference": -0.118, "mean_absolute_difference_as_percent_of_the_mean_size": 4.6, "mean_absolute_difference_in_changes_between_members_as_percent_of_their_mean_size": 42.3}, "rev-vdW-DF2 against r²SCAN+rVV10": {"on_each_member's_sign": {"agree": 5, "disagree": 0}, "on_each_pair's_order": {"agree": 6, "disagree": 2, "too_close_to_tell": 2}, "mean_difference": 0.098, "mean_absolute_difference_as_percent_of_the_mean_size": 4.0, "mean_absolute_difference_in_changes_between_members_as_percent_of_their_mean_size": 134.6}, "RPBE against r²SCAN+rVV10": {"on_each_member's_sign": {"agree": 5, "disagree": 0}, "on_each_pair's_order": {"agree": 7, "disagree": 0, "too_close_to_tell": 3}, "mean_difference": 0.56, "mean_absolute_difference_as_percent_of_the_mean_size": 22.1, "mean_absolute_difference_in_changes_between_members_as_percent_of_their_mean_size": 148.1}, "CCSD(T) on a cluster against r²SCAN+rVV10": {"on_each_member's_sign": {"agree": 2, "disagree": 0}, "on_each_pair's_order": {"agree": 0, "disagree": 0, "too_close_to_tell": 1}, "mean_difference": -0.015, "mean_absolute_difference_as_percent_of_the_mean_size": 0.6, "mean_absolute_difference_in_changes_between_members_as_percent_of_their_mean_size": null}, "ωB97M-V on a cluster against r²SCAN+rVV10": {"on_each_member's_sign": {"agree": 2, "disagree": 0}, "on_each_pair's_order": {"agree": 0, "disagree": 0, "too_close_to_tell": 1}, "mean_difference": -0.045, "mean_absolute_difference_as_percent_of_the_mean_size": 1.8, "mean_absolute_difference_in_changes_between_members_as_percent_of_their_mean_size": null}}}]}